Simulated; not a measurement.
{"title": "PH₃(g) → PH₂* + H*, at the two atoms of one dimer (bare Si and bare Si) on Si(001)-2×1, with one Sn atom just under the site", "sort": "dissociative adsorption", "process": "epitaxy on Si from the vapour, or its doping, pretreatment or contamination", "equation": "PH₃(g) → PH₂* + H*", "surface": "Si(001)-2×1, with one Sn atom just under the site: rows of dimers, eight to a cell. It is clean. The site is the two atoms of one dimer (Si and Si), which are bare. In the equation, * marks a group on the surface.", "molecules": ["phosphine"], "series": [{"series": "dissociative adsorption, as a guest atom changes (reaction: PH₃(g) → PH₂* + H*; crystal: Si; face: (001)-2×1; cover of the other sites: none; at the two atoms of one dimer (bare Si and bare Si))", "what_changes": "a guest atom", "here": "with one Sn atom just under the site"}, {"series": "dissociative adsorption, as the reaction changes (crystal: Si; face: (001)-2×1; cover of the other sites: none; a guest atom: with one Sn atom just under the site; at the two atoms of one dimer (bare Si and bare Si))", "what_changes": "the reaction", "here": "PH₃(g) → PH₂* + H*"}], "method": {"slab": "The slab has 7 atomic layers, and was built at the bulk's r²SCAN+rVV10 lattice constants. Its lowest two layers are held, as is the underside's ending of H. The top's reconstruction and cover were chosen, and weren't tested against others. For this record DFT relaxed all but the 64 held atoms of the slab's 144 (SnSi₁₁₁H₃₂), in a periodic cell of 15.37 by 15.37 Å at 90° (2.36 nm²) that is 25 Å high.", "dft": "Plane-wave PAW DFT in our DFT code, with a cutoff of 510 eV (around which the plane waves fade out), the single k-point (0.25, 0.25), Gaussian smearing of 0.02 eV and a dipole correction. Each gas is one molecule in a box, at the same cutoff. Structures were converged on r²SCAN+rVV10's own forces, to 0.03 eV/Å unless a doubt says otherwise, by our optimiser, in which a learned potential only chooses the next point. Each energy is then a single point with a search for lower electronic states, magnetic ones included. The values in HSE06-D3(BJ), rev-vdW-DF2 and RPBE are such single points on r²SCAN+rVV10's structures, and not those methods' own minima or saddles. RPBE has no dispersion term, so can put a state that dispersion binds, as it does a large adsorbed molecule, far too high.", "search": "Paths were searched with the potential PET-MAD (PET-MAD-S 1.6, learned from r²SCAN without spin), with D3(BJ) added. From 2 choices of reacting atoms it relaxed 212 poses with the bonds half made, tried to climb from 22 of them to saddles, and drove the bonds from 20 other starts, and found 38 paths, repeats included. Some of those tries were on this slab with its other bare atoms of group IV capped by H, since the potential can let them catch the fragments. A saddle from there was only a first guess on the bare slab. 3 of the lowest paths were then tried in DFT. The record gives one that runs downhill from the gas if there is one, and otherwise the lowest, preferring those without side reactions. Each saddle has a negative curvature in DFT, and was followed down on both sides. A lower path, or another reaction altogether, may exist. Any barrier between the gas and the path's start wasn't searched for in DFT.", "zero_point_terms": "They are harmonic, from the vibrations of 10 atoms at and around the reacting bonds, with all the others held. Each is for r²SCAN+rVV10's own states, and needn't suit a method whose value is between others. ", "warnings": "The optimiser's points go through the program's interface for dynamics, which can warn of a trajectory's energy whenever the search jumps to an unrelated structure. A real change of electronic state at a given structure shows against its single point, and is then listed as a doubt."}, "known_errors": ["This sort of step missed our check against measurements. Against 3 measured activation energies of hydrides' and HCl's sticking on Si(001) and Ge(001), with zero-point terms added and the lowest of our mechanisms for each, r²SCAN+rVV10 was off by 0.33 eV on average (98% of their mean size), and too low in each. On the same structures the error was 0.26 eV (77%) in HSE06-D3(BJ), 0.21 eV (62%) in rev-vdW-DF2, 0.19 eV (57%) in RPBE. An apparent activation energy of sticking is only a rough measure of the saddle's energy from the gas.", "In 94 random steps of this kind, a second search with two to four times the tries found a path more than 0.1 eV lower, or one with no barrier, in 6, where barriers averaged 1.0 eV. Six slower ones hadn't ended, and neither search can find a mechanism that wasn't among its routes.", "On our structures, mostly of non-metals, VASP's single points repeated 133 of r²SCAN+rVV10's barriers to 0.008 eV on average (1% of their mean size), and 159 reaction energies to 0.012 eV (1%). A finer k-mesh moved such values by under 0.01 eV on average (under 1%), and by 0.17 eV at most.", "Energies are electronic ones, extrapolated to no smearing, with no zero-point, thermal or entropy terms and no spin–orbit coupling. They hold for this slab and coverage, and the slab's size wasn't varied for this case."], "doubts": ["Some of these results are doubtful; see the notes after them."], "reacting_bonds": {"site_and_mechanism": "PH₂ goes to a surface Si atom and H to the other", "bonds_to_form": ["P145–Si11", "H146–Si12"], "bonds_to_break": ["P145–H146"]}, "outcome": "One saddle was found on the path.", "values": [{"quantity": "barrier", "definition": "The energy of the saddle less that of the adsorbed complex. The path itself starts 0.05 eV above the latter, and no barrier between those two was calculated.", "eV": {"r²SCAN+rVV10": 0.75, "HSE06-D3(BJ)": 0.88, "rev-vdW-DF2": 0.75, "RPBE": 0.69}, "agreement": "The slab's 3 methods with dispersion span 0.13 eV, or 17% of r²SCAN+rVV10's value.", "zero_point_term_to_add_eV": {"r²SCAN+rVV10": -0.09}}, {"quantity": "saddle's energy from the gas", "definition": "The energy of the saddle less that of the reactants apart. It's negative where the saddle lies below the gas's level.", "eV": {"r²SCAN+rVV10": -0.56, "HSE06-D3(BJ)": -0.58, "rev-vdW-DF2": -0.4, "RPBE": -0.02}, "agreement": "The slab's 3 methods with dispersion agree on the sign, and span 0.18 eV, or 32% of r²SCAN+rVV10's value.", "zero_point_term_to_add_eV": {"r²SCAN+rVV10": 0.0}}, {"quantity": "reverse barrier", "definition": "The energy of the saddle less that of the path's end.", "eV": {"r²SCAN+rVV10": 1.79, "HSE06-D3(BJ)": 1.78, "rev-vdW-DF2": 1.68, "RPBE": 1.72}, "agreement": "The slab's 3 methods with dispersion span 0.11 eV, or 6% of r²SCAN+rVV10's value.", "zero_point_term_to_add_eV": {"r²SCAN+rVV10": -0.06}}, {"quantity": "adsorption energy", "definition": "The energy of the adsorbed complex less that of the reactants apart. It's negative where the gas binds, before it reacts. Only places near the reacting sites were searched.", "eV": {"r²SCAN+rVV10": -1.31, "HSE06-D3(BJ)": -1.46, "rev-vdW-DF2": -1.15, "RPBE": -0.71}, "agreement": "The slab's 3 methods with dispersion agree on the sign, and span 0.31 eV, or 24% of r²SCAN+rVV10's value. RPBE, without dispersion, has the same sign as r²SCAN+rVV10.", "zero_point_term_to_add_eV": {"r²SCAN+rVV10": 0.09}}, {"quantity": "reaction energy", "definition": "The energy of the path's end less that of the reactants apart. It's negative where the step releases energy. The product is the minimum in which this path ends, and may not be the lowest.", "eV": {"r²SCAN+rVV10": -2.35, "HSE06-D3(BJ)": -2.37, "rev-vdW-DF2": -2.09, "RPBE": -1.73}, "agreement": "The slab's 3 methods with dispersion agree on the sign, and span 0.28 eV, or 12% of r²SCAN+rVV10's value. RPBE, without dispersion, has the same sign as r²SCAN+rVV10.", "zero_point_term_to_add_eV": {"r²SCAN+rVV10": 0.06}}], "rate_constants": {"about": "log₁₀ of rates in s⁻¹ over one saddle at one site, by harmonic transition-state theory. Each takes its method's energies, and r²SCAN+rVV10's quantum vibrations of the atoms that the zero-point terms cover, with those under 50 cm⁻¹ raised to that. The spread is that of the methods with dispersion. It isn't the whole error, since tunnelling, other paths, anharmonic motion and the other atoms' entropy are left out. None is given where a barrier is too low for the theory, or from a molecule that the method binds by under 3kT. They haven't been checked against measurements, and aren't rates of growth or etching.", "tables": [{"of": "From the gas over the saddle. It's for a free site and an ideal gas at 1 Torr, and holds while adsorbed molecules mostly desorb again. None is given where they would mostly fill the site.", "rates": [{"celsius": 400, "log10_per_second": {"r²SCAN+rVV10": null, "HSE06-D3(BJ)": null, "rev-vdW-DF2": 4.9, "RPBE": 2.0}}, {"celsius": 600, "log10_per_second": {"r²SCAN+rVV10": null, "HSE06-D3(BJ)": null, "rev-vdW-DF2": 4.3, "RPBE": 2.1}}, {"celsius": 800, "log10_per_second": {"r²SCAN+rVV10": 4.7, "HSE06-D3(BJ)": null, "rev-vdW-DF2": 4.0, "RPBE": 2.2}}, {"celsius": 1000, "log10_per_second": {"r²SCAN+rVV10": 4.4, "HSE06-D3(BJ)": 4.5, "rev-vdW-DF2": 3.8, "RPBE": 2.3}, "spread_in_decades": 0.7}]}, {"of": "From the adsorbed complex over the saddle. The molecule can desorb instead, so this doesn't rank gases by how readily they react. ", "rates": [{"celsius": 400, "log10_per_second": {"r²SCAN+rVV10": 7.4, "HSE06-D3(BJ)": 6.4, "rev-vdW-DF2": 7.4, "RPBE": 7.8}, "spread_in_decades": 1.0}, {"celsius": 600, "log10_per_second": {"r²SCAN+rVV10": 8.5, "HSE06-D3(BJ)": 7.8, "rev-vdW-DF2": 8.5, "RPBE": 8.9}, "spread_in_decades": 0.7}, {"celsius": 800, "log10_per_second": {"r²SCAN+rVV10": 9.3, "HSE06-D3(BJ)": 8.7, "rev-vdW-DF2": 9.3, "RPBE": 9.5}, "spread_in_decades": 0.6}, {"celsius": 1000, "log10_per_second": {"r²SCAN+rVV10": 9.8, "HSE06-D3(BJ)": 9.3, "rev-vdW-DF2": 9.8, "RPBE": 10.0}, "spread_in_decades": 0.5}]}, {"of": "Backwards from the path's end over the saddle.", "rates": [{"celsius": 400, "log10_per_second": {"r²SCAN+rVV10": -0.3, "HSE06-D3(BJ)": -0.3, "rev-vdW-DF2": 0.5, "RPBE": 0.2}, "spread_in_decades": 0.8}, {"celsius": 600, "log10_per_second": {"r²SCAN+rVV10": 2.7, "HSE06-D3(BJ)": 2.7, "rev-vdW-DF2": 3.3, "RPBE": 3.1}, "spread_in_decades": 0.6}, {"celsius": 800, "log10_per_second": {"r²SCAN+rVV10": 4.6, "HSE06-D3(BJ)": 4.6, "rev-vdW-DF2": 5.1, "RPBE": 4.9}, "spread_in_decades": 0.5}, {"celsius": 1000, "log10_per_second": {"r²SCAN+rVV10": 5.9, "HSE06-D3(BJ)": 5.9, "rev-vdW-DF2": 6.3, "RPBE": 6.2}, "spread_in_decades": 0.4}]}]}, "notes": ["HSE06-D3(BJ)'s values are less sure, since the program warned of the surface before the step, the saddle, the path's end and the adsorbed complex (dispersion reference change)."], "states": {"about": "All of these are r²SCAN+rVV10's, unless a key names another method. An atom's number is its place in the cell, and a bonded neighbour is any atom within about 1.3 times the sum of the covalent radii, which at a saddle can be a mere contact. Energies count from the surface before the step, with any arriving gas far away. An imaginary wavenumber is from DFT's curvature along a direction that the optimiser's model gave, so its size is a lower limit. Stiff vibrations are the harmonic ones above 1300 cm⁻¹, of the atoms around the reacting bonds alone. Bader's charges are left out where their basins were doubtful, and on a slab with covalent bonds between like atoms, where their signs can mislead. Löwdin's are on another scale, and are too positive by the electrons that their orbitals miss, as their mean shows. A slab's gap and edges are those of the whole thin slab at its k-points, surface states and underside included, so they aren't the material's own. Those points omit Γ, so they can overstate even the slab's gap, and serve only to compare states. Where a molecule has no bound empty level, its LUMO is a state of its box. The dipole is the whole cell's, and is positive where its positive end is on top.", "in_order": [{"state": "the surface before the step", "is": "a minimum", "bonded_neighbours_Å": {"Si11": "Si27 2.33, Si12 2.33, Sn23 2.53", "Si12": "Si11 2.33, Si28 2.38, Si24 2.39"}, "loewdin_charges_e": {"Si11": 0.18, "Si12": -0.12, "mean of all atoms": 0.04}, "gap_eV": {"r²SCAN+rVV10": 0.62, "HSE06-D3(BJ)": 1.0}, "band_edges_from_the_vacuum_eV": {"r²SCAN+rVV10": {"highest_filled": -5.36, "lowest_empty": -4.73}, "HSE06-D3(BJ)": {"highest_filled": -5.52, "lowest_empty": -4.52}}, "dipole_e_Å": -0.32}, {"state": "the arriving gas", "is": "a molecule of PH₃", "lengths_Å": {"P145–H146": 1.42}, "stiff_vibrations_per_cm": [2395, 2403, 2405], "bonded_neighbours_Å": {"P145": "H146 1.42, H147 1.42, H148 1.42", "H146": "P145 1.42"}, "loewdin_charges_e": {"P145": 0.06, "H146": 0.04, "mean of all atoms": 0.05}, "homo_lumo_gap_eV": {"r²SCAN+rVV10": 6.77, "HSE06-D3(BJ)": 6.92}}, {"state": "the adsorbed complex", "is": "a minimum off the path, the lowest that was found with the gas whole, which may lie at another site", "energy_eV": -1.31, "lengths_Å": {"P145–H146": 1.42, "P145–Si8": 2.29, "P145–Si20": 3.62}, "stiff_vibrations_per_cm": [2344, 2456, 2470], "bonded_neighbours_Å": {"Si8": "P145 2.29, Si20 2.36, Si24 2.38, Si7 2.43", "Si20": "Si35 2.34, Si8 2.36, Si36 2.37, Si4 2.39", "P145": "H147 1.41, H148 1.41, H146 1.42, Si8 2.29", "H146": "P145 1.42"}, "loewdin_charges_e": {"Si8": 0.1, "Si20": 0.04, "P145": 0.47, "H146": 0.07, "mean of all atoms": 0.04}, "gap_eV": {"r²SCAN+rVV10": 0.63, "HSE06-D3(BJ)": 1.01}, "dipole_e_Å": 0.18, "other_bonds_since_the_reactants": "Si8–P145 formed"}, {"state": "the path's start", "is": "a minimum", "energy_eV": -1.26, "lengths_Å": {"P145–Si11": 2.28, "H146–Si12": 4.06, "P145–H146": 1.41}}, {"state": "the saddle", "is": "a saddle", "energy_eV": -0.56, "lengths_Å": {"P145–Si11": 2.28, "H146–Si12": 2.04, "P145–H146": 1.57}, "angles_deg": {"H146–P145–Si11": 88, "P145–H146–Si12": 115}, "imaginary_wavenumber_per_cm": 912, "stiff_vibrations_per_cm": [1500, 2298, 2450], "bonded_neighbours_Å": {"Si11": "P145 2.28, Si27 2.34, Si12 2.41, Sn23 2.56", "Si12": "Si28 2.37, Si24 2.38, Si11 2.41", "P145": "H147 1.41, H148 1.43, H146 1.57, Si11 2.28", "H146": "P145 1.57"}, "loewdin_charges_e": {"Si11": 0.05, "Si12": -0.13, "P145": 0.29, "H146": 0.06, "mean of all atoms": 0.04}, "gap_eV": {"r²SCAN+rVV10": 0.64, "HSE06-D3(BJ)": 1.02}, "dipole_e_Å": 0.1}, {"state": "the path's end", "is": "a minimum", "energy_eV": -2.35, "lengths_Å": {"P145–Si11": 2.27, "H146–Si12": 1.49, "P145–H146": 3.74}, "stiff_vibrations_per_cm": [2161, 2354, 2365], "bonded_neighbours_Å": {"Si11": "P145 2.27, Si27 2.35, Si12 2.40, Sn23 2.57", "Si12": "H146 1.49, Si28 2.35, Si24 2.37, Si11 2.40", "P145": "H148 1.42, H147 1.42, Si11 2.27", "H146": "Si12 1.49"}, "loewdin_charges_e": {"Si11": 0.1, "Si12": 0.17, "P145": 0.0, "H146": -0.04, "mean of all atoms": 0.04}, "gap_eV": {"r²SCAN+rVV10": 0.66, "HSE06-D3(BJ)": 1.04}, "dipole_e_Å": -0.26}]}, "structures": {"about": "Positions in Å of the reacting groups and the atoms that hold them, with the vacuum along +z. The slab is periodic in its plane, so two bonded atoms may be printed a cell apart. The minima and saddles are r²SCAN+rVV10's.", "the path's start": "Si11 8.66 7.84 14.92; Si12 11.03 7.72 15.35; Sn23 7.72 5.63 13.96; Si24 11.42 5.88 13.84; Si27 7.84 9.72 13.78; Si28 11.44 9.50 13.81; P145 7.70 8.01 16.99; H146 8.12 9.06 17.83; H147 7.89 6.89 17.81; H148 6.30 8.16 17.00", "the saddle": "Si11 8.52 7.85 14.98; Si12 10.91 7.71 15.18; Sn23 7.71 5.62 14.01; Si24 11.45 5.83 13.82; Si27 7.82 9.74 13.79; Si28 11.44 9.54 13.78; P145 8.70 8.26 17.21; H146 10.26 8.37 16.99; H147 8.72 6.99 17.83; H148 7.69 8.91 17.97", "the path's end": "Si11 8.42 7.85 15.18; Si12 10.81 7.73 15.04; Sn23 7.72 5.68 13.99; Si24 11.42 5.81 13.79; Si27 7.83 9.69 13.82; Si28 11.45 9.60 13.75; P145 7.86 8.20 17.35; H146 11.44 7.74 16.39; H147 8.03 6.82 17.70; H148 6.47 8.05 17.12"}, "notes_on_the_results": {"doubts": ["In the adsorbed complex the molecule is bonded to Si8, outside the named site. So a value that counts from or to that complex isn't this site's own."]}, "run_times": ["relaxations with the learned potential PET-MAD and D3(BJ) (144 atoms): 39 s on 8 vCPUs (AMD EPYC).", "r²SCAN+rVV10 relaxation in our DFT code, with the learned potential PET-MAD choosing the steps, 6 runs (144 to 148 atoms): 73 to 296 s each on 16 vCPUs (AMD EPYC, Intel Xeon).", "r²SCAN+rVV10 single point in our DFT code, with a search for lower electronic states, 9 runs (144 to 148 atoms): 186 to 259 s each on 16 vCPUs (AMD EPYC).", "search for the step's paths with the learned potential PET-MAD and D3(BJ), 2 runs (148 to 162 atoms): 1,118 to 2,555 s each on 16 vCPUs (Intel Xeon).", "r²SCAN+rVV10 relaxation of a molecule in our DFT code, with the learned potential PET-MAD choosing the steps, 2 runs (4 atoms): 12 to 22 s each on 8 vCPUs (AMD EPYC).", "r²SCAN+rVV10 single point of a molecule in our DFT code, with a search for lower electronic states (4 atoms): 16 s on 8 vCPUs (AMD EPYC).", "r²SCAN+rVV10 search for saddles and their ends in our DFT code, with the learned potential PET-MAD choosing the steps (148 atoms): 1,282 s on 16 vCPUs (Intel Xeon).", "rev-vdW-DF2 single point of a molecule in our DFT code, with a search for lower electronic states (4 atoms): 9 s on 8 vCPUs (AMD EPYC).", "RPBE single point of a molecule in our DFT code, with a search for lower electronic states (4 atoms): 6 s on 8 vCPUs (AMD EPYC).", "HSE06-D3(BJ) single point of a molecule in our DFT code, with a search for lower electronic states (4 atoms): 10 s on 8 vCPUs (AMD EPYC).", "rev-vdW-DF2 single point in our DFT code, with a search for lower electronic states (144 atoms): 106 s on 16 vCPUs (AMD EPYC).", "RPBE single point in our DFT code, with a search for lower electronic states (144 atoms): 82 s on 16 vCPUs (Intel Xeon).", "HSE06-D3(BJ) single point in our DFT code, with a search for lower electronic states (144 atoms): 20 s on one H200.", "rev-vdW-DF2 single points on 3 structures in our DFT code, with a search for lower electronic states (148 atoms): 315 s on 16 vCPUs (AMD EPYC).", "RPBE single points on 3 structures in our DFT code, with a search for lower electronic states (148 atoms): 225 s on 16 vCPUs (Intel Xeon).", "HSE06-D3(BJ) single points on 3 structures in our DFT code, with a search for lower electronic states (148 atoms): 57 s on one H200.", "r²SCAN+rVV10 force constants by finite differences in our DFT code, 4 runs (144 to 148 atoms): 636 to 1,067 s each on 16 vCPUs (AMD EPYC).", "r²SCAN+rVV10 force constants by finite differences in our DFT code (4 atoms): 36 s on 8 vCPUs (AMD EPYC)."]}